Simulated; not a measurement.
{"formula": "Rb2Am3O6", "space_group": "C2/m", "property": "magnetic ordering temperature, exchange couplings and magnons", "method": {"name": "r²SCAN linear response, with a classical Monte Carlo", "program": "The DFT code and UppASD 6.0.2", "known_error": "Our tests had too few crystals with such spins to give its error, but a weak ferromagnet's temperature can be over ten times too high."}, "notes": ["These values belong to the calculated collinear order, which may well not be the real one, and another order would have others.", "The spins are turned slightly, with all the electrons free to relax, and the energy is mapped on E = −Σ J e·e over pairs of unit vectors, so a positive J favours parallel spins.", "The response is on a k-mesh of 448 points, with 122 empty bands and a smearing of 0.1 eV.", "The Curie–Weiss temperature is much rougher than an ordering temperature, and can have the wrong sign where couplings compete.", "An element's sites are numbered as they come in the structure.", "The remaining notes are on the crystal's structure and ground state.", "Nearly all the compounds of Am from which the hull is built are copies of like elements' compounds, so a missing competing phase is likelier than usual.", "A partly filled 5f shell has several states in r²SCAN, and a calculation can end in one that is up to 0.1 eV per atom above the lowest, with another gap and another ranking of the magnetic orders. In our tests against measurement, r²SCAN bound trivalent americium too weakly, by about 0.8 eV for each Am atom, and tetravalent by 0.4. So it can make americium divalent where it really isn't.", "r²SCAN can give a metal moments that are too large, or that the real one lacks, and can choose the wrong order."], "caution": "Some of these results are doubtful; see the notes after them.", "structure": {"cell": {"a": 6.184, "b": 10.718, "c": 6.869, "beta": 107.34}, "sites": [["Rb", "4g", 0, 0.1671, 0], ["Am", "2c", 0, 0, 0.5], ["Am", "4h", 0, 0.3346, 0.5], ["O", "4i", 0.2709, 0, 0.3363], ["O", "8j", 0.2173, 0.1702, 0.664]], "relaxed_in": "r²SCAN", "starting_structure": "a guess, made by putting other elements into another crystal's structure, with its cell estimated from like compounds, by learned potentials and a fit to DFT's volumes"}, "values": {"curie_temperature_K": null}, "ground_state": {"method": "r²SCAN", "program": "dft", "energy_above_hull_meV_per_atom": 1, "magnetic_order": "ferromagnetic", "kind_of_order_is_decided_in_this_method": false}, "notes_on_the_results": {"notes": ["Because of the f moments of Am, none of the figures below is given as a value.", "An oxide or a halide without a gap is often a false metal, whose couplings can be far from the real crystal's.", "In this calculation it is a metal. Its spins are Am1 5.64 and Am2 5.67 μB, with what they induce around them. The moments on O1 (0.11 μB) and O2 (0.10 μB) count as induced, and not as spins. Spin–orbit coupling is left out, and the functional describes the f moments of Am badly, so what follows may be far from the truth.", "The chief couplings in meV, each with the first atom's number of such neighbours: Am2–Am2 +15.1 (1 at 3.54 Å), +17.7 (2 at 3.58 Å), −0.6 (6 at 6.19 Å), 0.00 (4 at 6.88 Å); Am1–Am2 +18.1 (4 at 3.56 Å), +16.6 (2 at 3.59 Å), +1.1 (4 at 7.15 Å). They are chosen by strength, number and nearness, and the strongest left out is Am2–Am2 +1.1 (1 at 7.17 Å).", "All of one atom's couplings add up to: Am1 +109, Am2 +106 meV. The model fades them out between 7 and 14 Å, and each sum is of the faded ones, though the chief couplings are given whole.", "In the model this order is stable against every small turn, so no spiral, canting or other order lies lower.", "In a classical Monte Carlo (UppASD) it orders at 204 K, against 413 K in mean field. In one direction its order has next to no stiffness, since its layers or chains are hardly coupled or since couplings cancel, and a lone layer or chain of such spins never quite orders. So the Monte Carlo's figure is only an estimate: the temperature at which the order spreads across the finite sample that was simulated, or across one of its layers. Whether and where the real crystal orders would depend on its anisotropy and on quantum fluctuations, which are left out. The Curie–Weiss temperature is +413 K.", "Magnons, by UppASD's linear spin-wave theory without anisotropy: their band is 59 meV wide, and the stiffness D of ħω = Dq² is 24 meV Å², the geometric mean of three principal values that run from 0.81 to 140. That is an exchange stiffness A of 0.77 pJ/m. The higher magnons would be broadened by the electrons' spin flips.", "The remaining notes are on the crystal's structure and ground state.", "The ground state's moments on americium are the spins alone, without the orbital moments that spin–orbit coupling brings. The real moments on americium, and their order, may be quite different, or they may vanish.", "The magnetic order is undecided, since the lowest states are too close to rank with confidence.", "r²SCAN puts the filled 5f levels of americium too high and the empty ones too low, which can close a gap, and then makes its magnetic order unreliable. Such salts are usually insulators, so the real crystal may well have a gap.", "Spin–orbit coupling takes the ground state's density of states at the Fermi level from 0.34 to 0.26 per eV per atom."]}, "run_times": {"this_property": ["r²SCAN single point (11 atoms, 80 k-points, spin-polarised, light settings): 47 s on 4 vCPUs (Intel Xeon).", "r²SCAN single point with exchange couplings (11 atoms, 448 k-points, spin-polarised): 20 min on 32 vCPUs (AMD EPYC).", "UppASD, classical Heisenberg Monte Carlo temperature scan with the model's ground state and spin waves (3 spins and 225 couplings per cell, supercells of some thousands of spins): 21 s on 16 vCPUs (Intel Xeon).", "Together these used 11 vCPU-hours."]}}